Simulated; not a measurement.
{"formula": "Fr2NaAmCl6", "space_group": "Fm-3m", "property": "Bader charges", "method": {"name": "r²SCAN+rVV10, with Bader's analysis of the density", "program": "our DFT code", "known_error": "In our tests on over 100 crystals, our DFT code's and VASP's mean charges of an element differed by 0.01 e in the median, and by about 0.3 e at most, in perchlorates, where our DFT code's match a calculation with all the electrons."}, "notes": ["A Bader charge is not an oxidation state: in a salt it's usually smaller, and in an alloy it also counts how the atoms share the space.", "Our own script averages the atoms' charges, and gives any maximum of the density on a bond between two like atoms of a non-metal or metalloid to those atoms.", "The values leave out spin–orbit coupling.", "The remaining notes are on the crystal's structure and ground state.", "Nearly all the compounds of Am and Fr from which the hull is built are copies of like elements' compounds, so a missing competing phase is likelier than usual.", "A partly filled 5f shell has several states in r²SCAN, and a calculation can end in one that is up to 0.1 eV per atom above the lowest, with another gap and another ranking of the magnetic orders. In our tests against measurement, r²SCAN bound trivalent americium too weakly, by about 0.8 eV for each Am atom, and tetravalent by 0.4. So it can make americium divalent where it really isn't.", "The ground state's moments on americium are the spins alone, without the orbital moments that spin–orbit coupling brings. In trivalent americium, the usual kind, the orbital moment cancels the spin, so americium may really have no moment.", "r²SCAN puts the filled 5f levels of americium too high and the empty ones too low, so the real gap may be much wider than r²SCAN's, as it was by 1.5 to 2 eV in our tests of three dioxides.", "With spin–orbit coupling a gap in r²SCAN+rVV10 is usually too narrow, so it needn't be nearer the real one than the gap without.", "r²SCAN+rVV10 can choose the wrong magnetic order, or give one to a crystal that really has none."], "caution": "The crystal's structure or ground state is in some doubt; see the notes after the results.", "values": {"mean_charges_e": {"Fr": 0.89, "Na": 0.88, "Am": 2.0, "Cl": -0.78}, "mean_basin_volumes_Å3": {"Fr": 43.1, "Na": 8.6, "Am": 19.2, "Cl": 33.7}}, "structure": {"cell": {"a": 10.816}, "sites": [["Fr", "8c", 0.25, 0.25, 0.25], ["Na", "4a", 0, 0, 0], ["Am", "4b", 0.5, 0.5, 0.5], ["Cl", "24e", 0.2511, 0, 0]], "relaxed_in": "r²SCAN+rVV10", "starting_structure": "a guess, made by putting other elements into another crystal's structure, with its cell estimated from like compounds, by learned potentials and a fit to DFT's volumes"}, "ground_state": {"method": "r²SCAN+rVV10", "program": "our DFT code", "energy_above_hull_meV_per_atom": 0, "magnetic_order": "ferromagnetic", "kind_of_order_is_decided_in_this_method": false}, "notes_on_the_results": {"notes": ["The remaining notes are on the crystal's structure and ground state.", "The magnetic order is undecided, since the lowest states are too close to rank with confidence. The spins lie 7.6 Å or more apart and hardly couple, so they would be paramagnetic at all but the lowest temperatures.", "A distortion to a lower symmetry strains the crystal by up to 0.8% and shifts atoms by up to 0.02 Å, which is averaged out in the structure that is given."]}, "run_times": {"this_property": ["Our DFT code, r²SCAN+rVV10 single point with Bader charges (10 atoms, 5×5×5 k-mesh, spin-polarised): 86 s on 4 vCPUs (Intel Xeon)."]}}